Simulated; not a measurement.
{"formula": "CaMnRh", "space_group": "P4/nmm", "property": "magnetic ground state among collinear orders", "method": {"name": "r²SCAN", "program": "dft", "known_error": "On metals of V to Ni other than oxides and halides in our tests, it told rightly whether a magnet has a net moment or is an antiferromagnet in 82 of 96, made strong magnets' net moments 14% too large on average, and gave moments to 13 of 22 that have no magnetic order. Its competing phases and elements may have used any of our builds. Put on one zero, their energies agreed within 0.13 meV per atom in nine of ten, but about one magnetic run in fifty ended in another state."}, "notes": ["The moments are spins alone, and a site's is that within a sphere whose radius is about 0.4 of its atom's shortest bond.", "Plain r²SCAN's moments in the antiferromagnetic metals that we tested were about right where the measured ones are large, but 1 to 2 μB too high where those are about 2 μB or less. Plain r²SCAN also gives moments, small or large, to many metals that have no magnetic order.", "r²SCAN's large moments on Mn made several metals' volumes over 5% too large in our tests."], "caution": "Some of these results are doubtful; see the notes after them.", "structure": {"origin_choice": 2, "cell": {"a": 4.119, "c": 7.255}, "sites": [["Ca", "2c", 0.25, 0.25, 0.3436], ["Mn", "2a", 0.75, 0.25, 0], ["Rh", "2c", 0.25, 0.25, 0.7878]], "relaxed_in": "r²SCAN", "starting_structure": "a calculated one from the Alexandria database"}, "values": {"magnetic_order": "antiferromagnetic", "kind_of_order_is_decided_in_this_method": true, "net_moment_μB_per_formula_unit": 0.0, "site_moments_μB": {"Mn": [3.9, -3.9], "Rh": [0.33, -0.33, 0.0]}, "list_of_orders": [{"order": "the ground state's order (spins opposed in 1/4 of the Mn–Mn pairs at 2.90 Å, half at 4.09 Å and none at 7.28 Å)", "energy_meV_per_magnetic_atom": -37}, {"order": "parallel spins", "energy_meV_per_magnetic_atom": 0}, {"order": "spins opposed in half of the Mn–Mn pairs at 2.90 Å, all at 4.09 Å and all at 7.28 Å", "energy_meV_per_magnetic_atom": 10.8}, {"order": "spins opposed in none of the Mn–Mn pairs at 2.90 Å, none at 4.09 Å and all at 7.28 Å", "energy_meV_per_magnetic_atom": 29}, {"order": "spins opposed in all of the Mn–Mn pairs at 2.90 Å, none at 4.09 Å and none at 7.28 Å", "energy_meV_per_magnetic_atom": 67}]}, "ground_state": {"method": "r²SCAN", "program": "dft", "energy_above_hull_meV_per_atom": 19}, "notes_on_the_results": {"notes": ["By their coarse meshes of k-points, the list's energies can be several meV off.", "Spins are opposed in 1/4 of the Mn–Mn pairs at 2.91 Å and in half at 4.12 Å. The spins form (110) layers 2.9 Å apart, two up and two down.", "This is the lowest state found from ten collinear starts. The list's distances and energies, per Mn, are from rougher runs with fewer k-points, on the structure relaxed from parallel spins. With the two compared states relaxed and with the full k-points, this state lies 41 meV per Mn below parallel spins. The list leaves out further states, from +37 up.", "In its magnetic order, a distortion shifts atoms by up to 0.01 Å, which is averaged out in the structure that is given."]}}